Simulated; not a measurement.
{"formula": "Yb3Ir3Ga8", "space_group": "Immm", "property": "electric field gradients and quadrupole couplings", "method": {"name": "r²SCAN", "program": "dft", "known_error": "These runs use the DFT code's usual PAW data, as the ground state did."}, "notes": ["The gradients are for atoms at rest. Vzz is the tensor's principal value of largest size. A coupling is the size of eQVzz/h, for the isotope's tabulated quadrupole moment Q (Stone, IAEA, INDC(NDS)-0833, 2021). A site's number counts its element's sites in the structure's order.", "Spin–orbit coupling is left out, which can move the gradients at and beside Yb and Ir. In our tests it moved some heavy elements' by next to nothing, and Bi's in Bi₂Se₃ by over half.", "The gradients are those of the magnetic state, whose order, uneven filling of the orbitals or slight distortion can give a site a gradient or an asymmetry that the structure's symmetry forbids. Where it makes a site's atoms differ, the largest is given. An NQR line leaves out the hyperfine field of that order, which would split it.", "The remaining notes are on the crystal's structure and ground state.", "r²SCAN binds trivalent Yb too weakly, by about 0.6 eV for each Yb atom beyond its usual error, and divalent YbCl₂ by 0.4, in our tests against measurement. It also puts Yb's filled 4f levels too high, which narrows the gap of a compound of divalent Yb or closes it."], "caution": "Some of these results are doubtful; see the notes after them.", "structure": {"cell": {"a": 4.167, "b": 9.667, "c": 12.393}, "sites": [["Yb", "2a", 0, 0, 0], ["Yb", "4i", 0, 0, 0.3271], ["Ir", "2d", 0.5, 0, 0.5], ["Ir", "4h", 0, 0.2237, 0.5], ["Ga", "8l", 0, 0.2859, 0.1221], ["Ga", "8l", 0, 0.3673, 0.3299]], "relaxed_in": "r²SCAN", "starting_structure": "a calculated one from the Materials Project"}, "values": {"sites": {"Yb1": {"Vzz_1e21_V_per_m2": null}, "Yb2": {"Vzz_1e21_V_per_m2": null}, "Ir1": {"Vzz_1e21_V_per_m2": -5.6, "asymmetry": 0.43, "Vzz_axis": "along b", "isotope": "191Ir", "quadrupole_coupling_size_MHz": 111, "highest_NQR_line_MHz": 56.9}, "Ir2": {"Vzz_1e21_V_per_m2": -6.76, "asymmetry": 0.34, "Vzz_axis": "along c", "isotope": "191Ir", "quadrupole_coupling_size_MHz": 133, "highest_NQR_line_MHz": 68.0}, "Ga1": {"Vzz_1e21_V_per_m2": -3.29, "asymmetry": 0.21, "isotope": "69Ga", "quadrupole_coupling_size_MHz": 13.6, "highest_NQR_line_MHz": 6.84}, "Ga2": {"Vzz_1e21_V_per_m2": -8.14, "asymmetry": 0.08, "isotope": "69Ga", "quadrupole_coupling_size_MHz": 33.6, "highest_NQR_line_MHz": 16.8}}}, "ground_state": {"method": "r²SCAN", "program": "dft", "energy_above_hull_meV_per_atom": 77, "magnetic_order": "ferrimagnetic", "kind_of_order_is_decided_in_this_method": false}, "notes_on_the_results": {"notes": ["In 10²¹ V/m², Vzz comes out as −4.64 (asymmetry 0.63) at Yb1 and +10.8 (asymmetry 0.69) at Yb2. That isn't given as a value, since the f shell may be partly filled, and this calculation can't be relied on for which of its orbitals are filled.", "By Löwdin's projections in the DFT code, Ir1's d orbitals hold 8.06 electrons, and dxy + dx²−y² − (dxz + dyz)/2 − dz² is +0.12, with z along the axis of Vzz; Ir2's d orbitals hold 8.07 electrons, and dxy + dx²−y² − (dxz + dyz)/2 − dz² is +0.01, with z along the axis of Vzz. These counts move charge from anions to cations, so they compare only between sites with like neighbours, and to about 0.03 electron. A positive imbalance makes Vzz more positive, but uneven p orbitals, which aren't counted, often outweigh it.", "The gradient at Ir1 and Ir2 is less sure than the known error says.", "At Ga1 and Ga2, a coarser mesh of k-points may change the gradient by up to a quarter, or by 0.04 × 10²¹ V/m² where it is small.", "The remaining notes are on the crystal's structure and ground state.", "The magnetic order is undecided, since the lowest states are too close to rank with confidence. DFT often gives a metal weak moments that the real one lacks, so this one's may not be real.", "Spin–orbit coupling takes the ground state's density of states at the Fermi level from 0.89 to 1.44 per eV per atom. So large a change may come from a sharp peak, and is then unreliable.", "Spin–orbit coupling takes the ground state's largest spin moment from 0.30 to 0.15 μB."]}, "run_times": {"this_property": ["r²SCAN single point with electric field gradients (14 atoms, 768 k-points, spin-polarised): 4.4 min on 16 vCPUs (Intel Xeon).", "r²SCAN single point with electric field gradients on a coarser k-mesh as a check (14 atoms, 375 k-points, spin-polarised): 2.2 min on 16 vCPUs (Intel Xeon).", "r²SCAN single point (14 atoms, 384 k-points, spin-polarised): 25 min on 16 vCPUs (AMD EPYC).", "Together these used 8.3 vCPU-hours."]}}